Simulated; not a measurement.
{"formula": "WS1.487O0.513", "space_group": "R3m", "property": "random alloy", "of": {"alloy": "W(S1-xOx)2", "x": 0.256}, "method": {"name": "r²SCAN+rVV10 on a special quasirandom cell of 117 atoms, at 0 K and without the entropy of mixing; the gap is HSE06's without spin–orbit coupling, self-consistent on one k-point, plus what a dense mesh adds in the end members, and with degenerate band edges averaged", "program": "The DFT code, and icet 4.0 for the arrangement", "known_error": "In our tests on 150 semiconductors to which it gave 1 to 4 eV, HSE06 missed the measured gap by 0.3 eV on average, and was up to about 1 eV too narrow in ionic ones; in 15 alloys, mostly of tetrahedral semiconductors, its bowing was 0.2 eV off on average."}, "notes": ["A point with no name holds a band edge of an end member, and in the alloy may lie on a valley's slope.", "The distances are means over each shared site's 3 nearest atoms.", "O is spread evenly over 2 kinds of site, though real atoms may prefer one.", "The formation energy is relative to bcc W, orthorhombic S₈ and O₂ molecules.", "Coordinates of k are in the reciprocal axes of the conventional cell."], "structure": {"cell": {"a": 3.063, "c": 18.961}, "sites": [["W", "3a", 0, 0, 0], [{"S": 0.744, "O": 0.256}, "3a", 0, 0, 0.2552], [{"S": 0.744, "O": 0.256}, "3a", 0, 0, 0.4115]], "relaxed_in": "r²SCAN+rVV10", "starting_structure": "one between the relaxed WS2 and WO2, both begun in the structure of WS2, which is a measured one from the Crystallography Open Database"}, "values": {"band_gap_eV": 1.72, "band_gap_with_spin_orbit_eV": 1.67, "gap_type": "indirect", "valence_top_at": "zone-boundary point k = (0, 0, 1.5)", "conduction_bottom_at": "near k = (0.33, 0.33, 0)", "least_direct_gap_at_the_points_calculated_eV": 2.59, "gaps_to_the_conduction_edge_at_other_points_eV": {"near k = (0.17, 0.17, 0)": 1.81}, "bowing_at_this_x_eV": -0.44, "end_members_gaps_in_this_structure_eV": {"WS2": 1.6, "WO2": 1.64}, "mixing_energy_meV_per_atom": 47.0, "interaction_parameter_eV_per_shared_site": 0.37, "formation_energy_eV_per_atom": -1.171, "density_g_per_cm3": 7.75, "volume_Å3_per_atom": 17.11, "volume_above_vegards_law_percent": 5.9, "mean_nearest_neighbour_distances_Å": {"W–S": 2.4, "W–O": 2.06}}, "ground_state": {"method": "r²SCAN+rVV10", "program": "dft", "energy_above_hull_meV_per_atom": 62}, "notes_on_the_results": {"notes": ["The gap with spin–orbit coupling is HSE06's, less the 0.05 eV that the coupling takes from r²SCAN+rVV10's gap in this cell.", "Among measured and predicted phases the hull is of WS2 (P6_3/mmc) and WO2 (Pnma), and lies 15 meV per atom below the end members in this structure, from which the mixing energy is taken.", "The structure is the supercell's average, in WS2's symmetry, and the atoms lie up to 0.53 Å from its sites. A learned potential took the relaxation's first steps, and DFT finished it."]}, "run_times": {"this_property": ["r²SCAN+rVV10 single point, 3 runs (3 atoms): from 2 s (108 k-points) to 14 s (196 k-points, spin-polarised) on 4 vCPUs (AMD EPYC), summing to 22 s.", "r²SCAN+rVV10 relaxation, 2 runs (3 atoms): 5 s (722 k-points, 4 steps) and 8 s (196 k-points, 7 steps) on 4 vCPUs.", "r²SCAN+rVV10 single point with band energies, 2 runs (3 atoms, 196 k-points): 3 s (bands at 37 k-points) and 4 s (bands at 151 k-points) on 4 vCPUs (AMD EPYC).", "r²SCAN+rVV10+SOC single point with band energies, 2 runs (3 atoms, 108 k-points): 3 s (bands at 11 k-points) and 3 s (with a search for the band edges over many further k-points) on 4 vCPUs (AMD EPYC).", "The learned potential PET-MAD, first guess at the structure, which DFT may not use (3 atoms): 11 s on 4 vCPUs (AMD EPYC).", "r²SCAN+rVV10 single point, 3 runs (3 atoms): from 6 s (256 k-points, spin-polarised) to 8 s (312 k-points) on 4 vCPUs (AMD EPYC), summing to 20 s.", "r²SCAN+rVV10 relaxation, 4 runs (3 atoms): from 8 s (196 k-points, 7 steps) to 12 s (256 k-points, 10 steps) on 4 vCPUs (AMD EPYC), summing to 38 s.", "r²SCAN+rVV10 relaxation (117 atoms, 2×2×2 k-mesh, 6 steps): 2.1 min on 16 vCPUs (AMD EPYC).", "r²SCAN+rVV10 single point with band energies, 4 runs (3 atoms): from 5 s (256 k-points, bands at 21 k-points) to 8 s (256 k-points, bands at 182 k-points) on 4 vCPUs (AMD EPYC), summing to 23 s.", "r²SCAN+rVV10 single point with band energies (117 atoms, 1 k-point, bands at 7 k-points): 54 s on 16 vCPUs (AMD EPYC).", "The learned potential PET-MAD, relaxations of the shaken end members, with the choice of their supercell (117 atoms): 80 s on 4 vCPUs (AMD EPYC).", "HSE06 single point with band energies, 4 runs (3 atoms, bands at 3 k-points): from 6 s (39 k-points) to 15 s (432 k-points) on 16 vCPUs (AMD EPYC), summing to 42 s.", "icet and the learned potential PET-MAD, search for a special quasirandom structure, and its relaxation to start DFT from (117 atoms): 2.3 min on 4 vCPUs (Intel Xeon).", "r²SCAN+rVV10+SOC single point with band energies, 2 runs (3 atoms, 39 k-points, bands at 3 k-points): 6 to 7 s each on 4 vCPUs (AMD EPYC).", "r²SCAN+rVV10+SOC single point with band energies (117 atoms, 1 k-point, bands at 2 k-points): 2.1 min on 16 vCPUs (AMD EPYC).", "HSE06 single point with unfolded bands (117 atoms, 1 k-point, bands at 3 k-points): 57 min on 16 vCPUs (AMD EPYC).", "Together these used 17 vCPU-hours.", "Of these, the runs added for a random alloy's supercell (methods run: r²SCAN+rVV10, a learned potential, HSE06, r²SCAN+rVV10+SOC) used 17 vCPU-hours.", "A calculation may also rest on runs that weren't added for it.", "Its runs, timed or not, include those on its pure end members."]}}